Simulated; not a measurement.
{"formula": "Ga2Ti5N3", "space_group": "R-3m", "property": "electron–phonon coupling and superconductivity", "method": {"name": "Harmonic phonons and their coupling to the electrons by linear response in r²SCAN, without spin–orbit coupling, and then the isotropic Eliashberg equations, with an assumed μ* of 0.13, the conventional value (arXiv:cond-mat/9604124), which we take at the phonons' root mean square energy", "program": "dft", "known_error": "In our tests on 39 superconductors it gave 0.3 to 5.5 times the measured transition temperature, and typically 1.3 times, on 20 its λ was typically 1.5 times the value inferred from experiment, and a few metals that hardly superconduct, or don't, got transitions of up to 12 K."}, "notes": ["The mesh of phonons stands for a supercell 12 Å wide. The electrons' smearing of 0.4 eV, with which the phonons were calculated, can hide a weak charge-density wave. For the sums over the Fermi surface, the phonons and their coupling were interpolated onto a much denser mesh.", "Spin fluctuations are left out, and if they are strong here they would lower the transition, or remove it.", "Our own script gets the gap at 0 K, which is Δ and not 2Δ, from the isotropic transition by Mitrović's fit, the coherence length from that gap, and the penetration depth from λ and the plasma energy, as means over directions for a crystal without defects."], "caution": "Some of these results are doubtful; see the notes after them.", "structure": {"cell": {"a": 2.998, "c": 47.041}, "sites": [["Ga", "6c", 0, 0, 0.0961], ["Ti", "3a", 0, 0, 0], ["Ti", "6c", 0, 0, 0.1912], ["Ti", "6c", 0, 0, 0.283], ["N", "3b", 0, 0, 0.5], ["N", "6c", 0, 0, 0.3598]], "relaxed_in": "r²SCAN", "starting_structure": "a calculated one, made by putting other elements into a structure from the Materials Project or the Crystallography Open Database and relaxing it with the learned potential PET-OMat"}, "values": {"electron_phonon_coupling_lambda": 0.55, "lambda_by_the_element_that_moves": {"Ga": 0.1, "Ti": 0.31, "N": 0.14}, "three_lowest_branches_share_of_lambda_percent": 8, "most_strongly_coupled_share_of_the_zone_that_gives_half_of_lambda_percent": 41, "superconducting_temperature_K": 3.8, "superconducting_temperature_at_other_mu_star_K": {"0.10": 6.1, "0.16": 2.2}, "superconducting_temperature_anisotropic_K": 7.0, "superconducting_temperature_by_mcmillans_formula_K": 4.4, "superconducting_temperature_by_allen_and_dynes_formula_K": 4.5, "superconducting_gap_meV": 0.59, "gap_spread_percent": 110, "london_penetration_depth_nm": 83, "coherence_length_nm": 63, "sommerfeld_coefficient_with_phonon_enhancement_mJ_per_K2_per_mol_of_formula_units": 20, "states_of_both_spins_at_fermi_level_per_eV_per_atom": 0.54, "plasma_energy_eV": 2.9, "root_mean_square_fermi_speed_1e6_m_per_s": 0.27, "coupling_weighted_logarithmic_mean_phonon_energy_meV": 34, "coupling_weighted_root_mean_square_phonon_energy_meV": 43, "lambda_times_mean_square_phonon_energy_meV2": 1000, "phonon_energy_below_which_half_of_lambda_lies_meV": 32, "highest_phonon_energy_meV": 76}, "ground_state": {"method": "r²SCAN", "program": "dft", "energy_above_hull_meV_per_atom": 13, "magnetic_order": "none"}, "notes_on_the_results": {"notes": ["The anisotropic transition temperature is from equations that let the gap vary over the Fermi surface, and follow the density of states away from the Fermi level. At a quarter of that temperature, the middle 90% of the states at the Fermi level have gaps of 0.43 to 1.38 meV, a spread of 107% of their mean.", "With an eighth of the points on the mesh for the Fermi surface, λ comes out 1% lower, and the transition 0.2 K lower. The full mesh's density of states is within 3% of the converged one. The phonons' own mesh wasn't refined. At q = (0, 0, 1.5) and q = (0.5, 0, 0.5) in the reciprocal axes of the cell that is given, where a distortion would double the primitive cell, the phonons are merely interpolated, so an instability there could be missed.", "A run warned that the anisotropic equations gave gaps of both signs. An assumed μ* can then stand for too little repulsion, so their transition temperature may be too high."]}, "run_times": {"this_property": ["r²SCAN single point, 2 runs (10 atoms): 3 s (100 k-points) and 20 s (968 k-points) on 4 vCPUs (Intel Xeon 6975P-C).", "r²SCAN relaxation (10 atoms, 361 k-points, 4 steps): 10 s on 4 vCPUs (AMD EPYC 9R45).", "r²SCAN DFPT electron–phonon coupling with its ground state, Boltzmann resistivity and Eliashberg equations (10 atoms, 432 k-points, 16-point q-mesh, 8,192-point fine k- and q-mesh): 58 min on 60 vCPUs (Intel Xeon).", "Together these used 58 vCPU-hours."]}}